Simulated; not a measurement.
{"formula": "Pd2Ag3Au", "space_group": "Cmmm", "property": "optical response and colour of a metal", "method": {"name": "r²SCAN", "program": "dft", "known_error": "In our tests on 21 metals, its reflectance near 633 nm missed the measured one by 4 percentage points in the median, but by 19 to 28 in copper, TiN and AuAl₂, and in an earlier test by 38 in VN."}, "notes": ["The spectrum is that of independent particles, without local fields or spin–orbit coupling. The free electrons' damping isn't calculated, but taken as 0.1 eV. The transitions between bands are smeared by 0.1 eV, and their lifetimes, which would smooth peaks and dips, are left out.", "A reflectance is a flat surface's at normal incidence, and the colour is that of its mirror reflection in daylight. They and ε are means over polarisations. The film is free-standing and has that mean ε, and the sunlight is AM1.5G. The sphere is far smaller than the wavelength, and a value for a range is a mean over photon energy.", "r²SCAN puts the filled d bands of Ag too high, so any transitions from them begin too low, in a true metal by some tenths of an eV.", "The lowest plasmon is taken as the first energy at which ε₁ rises through zero with an ε₂ under 2, or under 5 if that zero is sharp."], "structure": {"cell": {"a": 4.068, "b": 12.143, "c": 3.993}, "sites": [["Pd", "4i", 0, 0.3331, 0], ["Ag", "2c", 0.5, 0, 0.5], ["Ag", "4j", 0, 0.169, 0.5], ["Au", "2a", 0, 0, 0]], "relaxed_in": "r²SCAN", "starting_structure": "a calculated one from the Alexandria database"}, "values": {"unscreened_plasma_energy_of_free_electrons_eV": 6.27, "least_unscreened_plasma_energy_over_polarisations_eV": 5.5, "polarisation_of_plasmon_and_onset": "along a", "lowest_plasmon_eV": null, "interband_onset_eV": null, "reflectance_percent": {"450 nm": 51, "550 nm": 55, "633 nm": 59, "650 nm": 59}, "permittivity_at_633_nm": {"ε1": -6.2, "ε2": 14}, "interband_ε2": {"0.5 eV": 61, "0.75 eV": 19, "1 eV": 12, "1.25 eV": 15, "1.5 eV": 15, "2 eV": 14, "3 eV": 9.6, "5 eV": 4.4}, "plasmonic_quality_−ε1/ε2_at_633_nm": 0.44, "colour_CIELAB": {"L*": 79, "a*": 2, "b*": 4, "C*": 4}, "sunlight_absorbed_by_an_opaque_piece_percent": 34, "daylight_through_a_10_nm_film_percent": 32, "width_of_hyperbolic_range_eV": 0.0, "absorption_of_a_small_sphere_in_water_um2_per_um3": {"400 to 700 nm": 22, "700 to 1350 nm": 6.3}, "mean_interband_ε2_from_800_to_2500_nm": 20}, "ground_state": {"method": "r²SCAN", "program": "dft", "energy_above_hull_meV_per_atom": 5, "magnetic_order": "none"}, "notes_on_the_results": {"notes": ["The free electrons' plasma energy is 6.27 eV (6.8 along a, 6.4 along b and 5.5 along c). The plasmon is given for light polarised along a, where the crystal conducts best. That polarisation's ε₁ first rises through zero at 6.55 eV, but with an ε₂ of 3.0 that is too damped to count as a plasmon. With such a loss a zero counts only if its width is under a fifth of its energy, and this one's width is more than that energy. That polarisation has no plasmon up to 24 eV.", "Up to 8 eV, the mean ε₂ of the transitions between bands has a local peak of 16 at 1.4 eV. For light polarised along a, the ε₂ of the transitions between bands is already over 1 at 0.3 eV, the lowest energy that is looked at, so no onset is given.", "The absorption of a small sphere of it in water has no strong, clear peak between 0.5 and 5 eV, but rises to 96 μm² per μm³ by 5 eV. The sphere's plasmon needs ε₁ near −3.5 and a small ε₂.", "From 6.56 eV to 6.68 eV, ε₁ is negative for one polarisation and positive for another. But to count as hyperbolic it has to be larger in size than ε₂ in both, and no such range is 0.05 eV wide. Within that stretch it comes nearest at 6.63 eV, where ε is 0.03 + 2.9i along a, 0.04 + 2.9i along b and −0.04 + 2.8i along c."]}, "run_times": {"this_property": ["r²SCAN single point with independent-particle optics (6 atoms, 648 k-points, 324-point k-mesh for the optics, 98 bands, k·p interpolation between the k-points): 1.8 min on 4 vCPUs (AMD EPYC)."]}}